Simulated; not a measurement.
{"formula": "Ca2Bi2Se5", "space_group": "P-3m1", "property": "point defect", "of": {"defect": "N on Se's site", "site": ["Se", "2d", "1/3", "2/3", 0.4147]}, "method": {"name": "HSE06 supercell at one k-point, with the atoms held where r²SCAN+rVV10 left them after a search in PBEsol, and corrected for its size", "program": "VASP 6.6.1, with our DFT code for the band gap and the permittivities, and pydefect 0.10.1 for the correction"}, "notes": ["Only the nearest neighbours are listed, so longer bonds may be left out.", "A shallow level's depth isn't the hybrid's own, since the model takes its mass and permittivity from the study in r²SCAN.", "The remaining notes are on the crystal's structure and ground state.", "The ground state's two gaps alone don't show whether spin–orbit coupling has inverted the bands.", "Without spin–orbit coupling, the gap in r²SCAN+rVV10 of a compound of Pb, Bi or Po can be far wider than the real one, as it is in PbTe and Bi₂Te₃.", "With spin–orbit coupling a gap in r²SCAN+rVV10 is usually too narrow, unless the bands are inverted, so it needn't be nearer the real one than the gap without."], "caution": "Some of these results are doubtful; see the notes after them.", "structure": {"cell": {"a": 4.163, "c": 16.638}, "sites": [["Ca", "2d", "1/3", "2/3", 0.1027], ["Bi", "2c", 0, 0, 0.3227], ["Se", "1a", 0, 0, 0], ["Se", "2d", "1/3", "2/3", 0.4147], ["Se", "2d", "1/3", "2/3", 0.7955]], "relaxed_in": "r²SCAN+rVV10", "starting_structure": "a calculated one, made by putting other elements into a structure from the Materials Project or the Crystallography Open Database and relaxing it with the learned potential PET-OMat"}, "values": {"host_band_gap_eV": 1.44, "stable_charges": [0, -1], "transition_levels": [{"charges": "0/-1", "above_valence_band_eV": 0.01, "below_conduction_band_eV": 1.43, "kind": "shallow acceptor"}]}, "ground_state": {"method": "r²SCAN+rVV10", "program": "our DFT code", "energy_above_hull_meV_per_atom": 15, "magnetic_order": "none"}, "notes_on_the_results": {"notes": ["Charges from +1 to −1 were calculated, in a supercell of 63 atoms whose images lie 11.0 Å apart. There, at one mean-value k-point, away from Γ, VASP relaxed eleven defect structures with PBEsol, and then, with r²SCAN+rVV10, the best at each charge that the defect held. A relaxation stops, often at its first step in the second functional, once it is predicted to gain under 4 meV more in the first or 8 meV in the second, and that gain is counted. One that runs out of steps may have up to 50 meV left. The size correction (after Kumagai and Oba) uses a static permittivity of 12 to 37 by axis. Of three sites it is on the one that is lowest at a charge of −1, by 0.66 and 0.75 eV in PBEsol. Its other charges were started only there, and on another site its levels may differ.", "VASP then ran HSE06 on three of the defect's structures and on the perfect cell, with the atoms held. Those are the states that were stable in r²SCAN or might become so, and the hybrid hasn't tested any other charge. The valence-band top is the perfect cell's highest level, moved by r²SCAN's step from its k-point to the true top, and the gap of 1.4 eV is HSE06's by our DFT code. These values leave out spin–orbit coupling, which narrows the ground state's gap by 0.69 eV.", "As the Fermi level rises through the gap, the defect's charge goes from 0 to −1. (0/−1) is shallow: no deeper state of its hole was found, and a hydrogen-like model with a calculated band mass of 0.59 free-electron masses binds it by roughly 0.013 eV. No positive state was found to be stable in the gap (though the crossing (+1/−1) lies only 0.08 eV inside the valence band).", "Counting from the valence-band top, the study from r²SCAN+rVV10's energies, in the same gap, has (+1/0) at 0.01 eV; (0/−1) at 0.06 eV. Not all of that study's levels are settled.", "At a charge of −1, it has 3 Bi at 2.25 Å, where Se had 3 Bi at 2.85 Å, and lies 0.7 Å off the site."], "on_the_method": {"known_error": "Only two deep acceptors' levels were checked, which were 0.06 and 0.13 eV deeper than measured."}}, "run_times": {"this_property": ["Our DFT code, r²SCAN single point, 2 runs (9 atoms): 6 s (36 k-points) and 13 s (225 k-points) on 4 vCPUs (AMD EPYC).", "Our DFT code, r²SCAN single point with band energies, 2 runs (9 atoms, 36 k-points): 7 s (bands at 5 k-points) and 18 s (bands at 59 k-points) on 4 vCPUs (AMD EPYC).", "Our DFT code, HSE06 single point (9 atoms, 98 k-points): 47 s on 16 vCPUs (AMD EPYC).", "Our DFT code, r²SCAN single point with band energies (9 atoms, 98 k-points, bands at 4 k-points): 9 s on 4 vCPUs (AMD EPYC).", "Our DFT code, r²SCAN DFPT Γ-point phonons, permittivity and Born charges with their ground state (9 atoms, 144 k-points, further k-points of its own for the field's response): 55 s on 16 vCPUs (AMD EPYC).", "pydefect, finite-size charge corrections, 17 runs: 2 to 3 s each on 4 vCPUs (AMD EPYC), summing to 46 s.", "Its runs, timed or not, include those on the perfect crystal, and the semilocal search for the defect's structures."]}}